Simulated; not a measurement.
{"formula": "MgTi2CoIr2Ga2", "space_group": "P-4m2", "property": "orbital make-up of the electronic states", "method": {"name": "r²SCAN, with Löwdin's projections of the states", "program": "our DFT code", "known_error": "In our tests on 61 crystals, our DFT code and VASP agreed within 0.05 eV on a centre and 1 point on a share nine times in ten, but another choice of orbitals often changes a share by 10 to 60% of itself, and typically moves a centre by 0.1 eV, or by 0.3 for an early metal's d and 0.7 for a metal's p."}, "notes": ["Our DFT code projects the states on free atoms' orbitals, made orthogonal by Löwdin's method, and our own script averages over energy, so counts and shares are approximate.", "A shell's centre is the mean energy of the middle 80% of its filled states, over all its element's atoms, and its marks are the means around their 10% and 90% points. Its count includes its share of the bonds, so a formally empty shell has one too.", "Energies are from the Fermi level, and states are counted down to −12 eV, or −17 for Ti 3d, Ga 4s and Ga 4p. A shell may have gaps between its marks, so its centre is a mean and needn't be a level. Weight in a distant band can pull a mark far out, and the centre too.", "Densities of states are of both spins, and are converged to about 5%, except beside narrow peaks and in dips. Those at the Fermi level are averaged over about 0.1 eV, so beside a steep edge they take in its tail.", "The rest of the states lies in shells that aren't named, such as most elements' outer s, or in no orbital, as between the atoms. Most metals' empty p shells aren't projected on, so their neighbours' counts and shares take in part of that weight.", "These states are calculated without spin–orbit coupling, which would split Ir 5d.", "The remaining notes are on the crystal's structure and ground state.", "r²SCAN puts the magnetic metals Cr, Fe and Co too low in energy beside many of their compounds, so one that has been made can seem unstable, most of all where that element is among its competing phases.", "r²SCAN can give a metal moments that are too large, or that the real one lacks, and can choose the wrong order."], "structure": {"cell": {"a": 4.303, "c": 6.181}, "sites": [["Mg", "1a", 0, 0, 0], ["Ti", "2g", 0, 0.5, 0.2644], ["Co", "1c", 0.5, 0.5, 0.5], ["Ir", "1b", 0.5, 0.5, 0], ["Ir", "1d", 0, 0, 0.5], ["Ga", "2g", 0, 0.5, 0.7406]], "relaxed_in": "r²SCAN", "starting_structure": "a calculated one from the Open Quantum Materials Database"}, "values": {"filled_shells": {"Ti 3d": {"electrons_per_atom": 3.0, "centre_eV": -2.24, "lower_mark_eV": -5.1, "upper_mark_eV": -0.3}, "Co 3d": {"electrons_per_atom": 7.8, "centre_eV": -2.28, "lower_mark_eV": -4.1, "upper_mark_eV": -1.0}, "Ir 5d": {"electrons_per_atom": 8.1, "centre_eV": -3.2, "lower_mark_eV": -5.0, "upper_mark_eV": -1.6}, "Ga 4s": {"electrons_per_atom": 1.2, "centre_eV": -7.65, "lower_mark_eV": -9.3, "upper_mark_eV": -3.0}, "Ga 4p": {"electrons_per_atom": 2.8, "centre_eV": -3.63, "lower_mark_eV": -6.1, "upper_mark_eV": -0.8}}, "states_at_the_fermi_level_per_eV_per_atom": 0.45, "mean_states_per_eV_per_atom_in_ranges_from_the_fermi_level": {"−1.5 to 0 eV": 0.65, "−0.3 to 0 eV": 0.52, "0 to 0.3 eV": 0.31, "0 to 1.5 eV": 0.42}, "shares_at_the_fermi_level_percent": {"Ti 3d": 46, "Co 3d": 16, "Ga 4p": 14, "Ir 5d": 14, "Ga 4s": 1, "the rest": 8}, "states_at_the_fermi_level_per_eV_per_atom_of_its_element": {"Ti 3d": 0.82, "Co 3d": 0.56, "Ir 5d": 0.25, "Ga 4s": 0.018, "Ga 4p": 0.26}}, "ground_state": {"method": "r²SCAN", "program": "our DFT code", "energy_above_hull_meV_per_atom": 57, "magnetic_order": "antiferromagnetic"}, "notes_on_the_results": {"notes": ["Within 1.5 eV of the Fermi level the density of states, per eV and atom and averaged over about 0.1 eV, is highest (1.54) at +1.40 eV. Unaveraged, it is under 0.002, as in a gap or a very light band, from about +0.59 to +0.99 eV."]}, "run_times": {"this_property": ["Our DFT code, r²SCAN single point with density of states (16 atoms, 6×6×6 k-mesh, 11×11×11 k-mesh for the density of states, spin-polarised): 2.5 min on 16 vCPUs (AMD EPYC)."]}}